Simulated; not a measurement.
{"formula": "Y8PdGe3Te4", "space_group": "R-3m", "property": "relaxed structure and formation energy", "method": {"name": "r²SCAN+rVV10", "program": "dft"}, "notes": ["A learned potential took the relaxation's first steps, and DFT finished it. No distortion of lower symmetry was looked for, except any that an order of spins or orbitals brings, so the crystal may be unstable against one.", "The values with spin–orbit coupling rest on a further run, with no atom moved. All the others leave it out.", "The hull is built from a list of measured and predicted phases of these elements, in the same method. Most of those were relaxed by a learned potential and then loosely by DFT, which in a few left the potential's cell as it was.", "In our tests the cohesive energies of 22 transition metals missed by 0.4 eV per atom on average, and a compound carries its elements' errors in proportion.", "The states at the Fermi level are averaged over about 0.1 eV.", "A label such as Y1 counts that element's sites, in the structure's order.", "Our list of phases has no other structure of this formula, so none was compared."], "structure": {"cell": {"a": 8.425, "c": 21.236}, "sites": [["Y", "6c", 0, 0, 0.26], ["Y", "18h", 0.1657, 0.8343, 0.5934], ["Pd", "3a", 0, 0, 0], ["Ge", "9e", 0.5, 0, 0], ["Te", "3b", 0, 0, 0.5], ["Te", "9d", 0.5, 0, 0.5]], "relaxed_in": "r²SCAN+rVV10", "before_relaxation": {"source": "a calculated one from the Alexandria database", "space_group": "R-3m", "cell": {"a": 8.479, "c": 21.317}, "sites": [["Y", "6c", 0, 0, 0.2596], ["Y", "18h", 0.1647, 0.8353, 0.5931], ["Pd", "3a", 0, 0, 0], ["Ge", "9e", 0.5, 0, 0], ["Te", "3b", 0, 0, 0.5], ["Te", "9d", 0.5, 0, 0.5]]}}, "values": {"formation_energy_eV_per_atom": -1.343, "energy_above_hull_meV_per_atom": 57, "cohesive_energy_eV_per_atom": 5.18, "band_gap_eV": 0.0, "states_at_fermi_level_per_eV_per_atom": 0.43, "unenhanced_sommerfeld_coefficient_mJ_per_K2_per_mol_of_atoms": 1.02, "density_g_per_cm3": 5.9, "volume_Å3_per_atom": 27.2, "magnetic_order": "none", "formation_energy_with_spin_orbit_eV_per_atom": -1.339, "band_gap_with_spin_orbit_eV": 0.0, "states_at_fermi_level_with_spin_orbit_per_eV_per_atom": 0.42, "dimensions_of_bonding": 3, "is_polar": false, "nearest_neighbours_Å": {"Y–Ge": 2.88, "Y–Pd": 2.9, "Y–Te": 3.13}, "neighbours": {"Y1": "3 Ge at 2.89 Å and 3 Te at 3.14 Å", "Y2": "2 Ge at 2.88 Å, 1 Pd at 2.90 Å and 3 Te (1 at 3.13 and 2 at 3.14 Å)", "Pd": "6 Y at 2.90 Å [octahedron, angles 86 to 94°]", "Ge": "6 Y (4 at 2.88 and 2 at 2.89 Å) [octahedron, angles 86 to 94°]", "Te1": "6 Y at 3.13 Å [TeY₆ octahedron, angles 84 to 96°]", "Te2": "6 Y at 3.14 Å [TeY₆ octahedron, angles 84 to 96°]"}, "shortest_distances_of_other_pairs_Å": {"Y–Y": 3.94}, "lowest_mixture_of_other_formulas": [{"formula": "Y2GeTe", "space_group": "R-3m", "share_of_atoms": 0.5, "formation_energy_eV_per_atom": -1.43, "structure_is_from": "Alexandria"}, {"formula": "Y3GeTe2", "space_group": "C2/m", "share_of_atoms": 0.375, "formation_energy_eV_per_atom": -1.526, "structure_is_by_analogy": true}, {"formula": "YPd", "space_group": "Cmcm", "share_of_atoms": 0.125, "formation_energy_eV_per_atom": -0.905, "structure_is_from": "the Materials Project"}], "energy_above_that_mixture_meV_per_atom": 57}, "notes_on_the_results": {"notes": ["Through its 3 Te, each Y shares edges with 3 Y, and corners with 9 Y (Y–Te–Y 84 to 180°). That count leaves out Pd and Ge.", "The formation energy is relative to hcp Y (ferromagnetic in r²SCAN+rVV10, unlike the real metal; the moments lower that metal by about 40 meV per Y atom), fcc Pd (ferromagnetic in r²SCAN+rVV10, unlike the real metal; the moments lower that metal by about 10 meV per Pd atom), diamond Ge and trigonal Te.", "No lower state came from starting with parallel or opposed spins. The first, coarse run had moments, which died in the relaxation."], "on_the_method": {"known_error": "On compounds with a large volume per atom in our tests, it missed measured formation enthalpies by 0.06 eV per atom and volumes by 1.7% on average. Its competing phases and elements may have used any of our builds. Put on one zero, their energies agreed within 0.13 meV per atom in nine of ten, but about one magnetic run in fifty ended in another state."}}, "run_times": {"relaxation_and_ground_state": ["The learned potential PET-MAD, first guess at the structure, which DFT may not use (16 atoms): 18 s on 4 vCPUs (AMD EPYC).", "r²SCAN+rVV10 single point, 3 runs (16 atoms): from 22 s (98 k-points, light settings) to 27 s (3×3×3 k-mesh, spin-polarised) on 4 vCPUs (Intel Xeon), summing to 73 s.", "r²SCAN+rVV10 single point, 9 runs: from 7 s to 46 s (both of those: 16 atoms, 108 k-points, spin-polarised, light settings) on 16 vCPUs, summing to 4.3 min.", "r²SCAN+rVV10 relaxation, 2 runs (16 atoms, 108 k-points, spin-polarised, 5 steps): 42 s to 2.0 min each on 16 vCPUs (Intel Xeon).", "r²SCAN+rVV10 single point with band energies (16 atoms, 5×5×5 k-mesh, bands at 65 k-points): 30 s on 16 vCPUs (Intel Xeon).", "r²SCAN+rVV10 single point with density of states (16 atoms, 50 k-points, 400-point k-mesh for the density of states): 20 s on 16 vCPUs (Intel Xeon).", "r²SCAN+rVV10+SOC single point with density of states (16 atoms, 50 k-points, 400-point k-mesh for the density of states): 53 s on 16 vCPUs (Intel Xeon).", "Together these used 2.4 vCPU-hours."]}}